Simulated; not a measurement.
{"property": "migration barrier, by several methods", "host": "TiO2", "host_structure": "rutile", "defect": "interstitial Ag", "charge": 1, "unpaired_electrons": 0, "definition": "The highest point of the lowest path that was found on which the guest can travel without end in at least one direction, counted from the defect's lowest form (a form is a relaxed local minimum), at a fixed charge and spin. As for diffusion in equilibrium, the path needn't pass through that form, though a guest that starts there has to get out of it first. The guest may take a host atom's site while that atom stays beside it (within 3.3 Å for the lowest form, unless the path has a lower one, and about 4.5 Å on the way, or 0.3 Å more in the larger cell). It leaves out the energy to form the defect, and any trapping at others. That path is r²SCAN's, for travel along [0 0 1]. A rough first look in r²SCAN tried the charges +2, +1 and 0, and set aside 0, for which it had no lowest form that held its carriers. This one was taken as the lowest of the rest over part of the gap. It needn't be the stable one at a given Fermi level.", "in_every_method": "The structures are r²SCAN's, in fixed supercells on the host's r²SCAN lattice, and the other methods' values are at those. A method shares the doubts of those that it builds on. There is no zero-point, thermal or spin–orbit term, and the two functionals have no added dispersion term. The values are for supercells with no spin polarisation, and a state with opposite moments on two parts of the defect can be lower. A charged cell has a uniform background, and no correction, which would nearly cancel in a barrier.", "check_against_measurements": "The only measured barriers of interstitials in oxides were of H, Li and He in TiO₂, SnO₂ and In₂O₃. The methods agreed far better with each other than with those. The search can miss a lower form or path, which no later method would mend, and a measured barrier can include trapping or be along a harder direction.", "methods": [{"method": "r²SCAN", "program": "dft", "how": "Plane-wave PAW DFT, on the host's r²SCAN lattice, with the supercell fixed and all atoms free. Forms were relaxed from many starts and joined by climbing-image elastic bands, in r²SCAN at 420 eV, in 72 sites with one mean-value k-point. The search then went on from its low forms and hops in 270 sites with one mean-value k-point. In all it took 77 relaxations and 53 bands in r²SCAN. r²SCAN's barrier is from single points on the deciding structures, at 520 eV with 2×2×2 k-points. Those runs were made earlier, and aren't among the times below.", "known_error": "It missed 5 measured barriers in oxides by 0.42 eV on average (at worst 1.16 too low).", "barrier_eV": 0.48}, {"method": "HSE06", "program": "dft", "how": "r²SCAN's value, plus the change from r²SCAN to HSE06 in self-consistent single points, in 72 sites at 520 eV with one mean-value k-point.", "known_error": "It missed 5 measured barriers in oxides by 0.44 eV on average (at worst 1.17 too low).", "barrier_eV": 0.58}, {"method": "RPA+ on r²SCAN's orbitals", "program": "dft", "how": "r²SCAN's value, plus the change from r²SCAN to exact exchange with random-phase correlation and a local short-range correction, evaluated once on r²SCAN's orbitals. That is for the whole cell of 72 sites at 500 eV, without the cores' correlation, at the one k-point (½, ½, 0).", "known_error": "It missed 5 measured barriers in oxides by 0.47 eV on average (at worst 1.16 too low). Another k-point moved its change by up to 0.24 eV in a test with a small gap, and by 0.03 or less in four others.", "barrier_eV": 0.41, "each_run_with_its_scf": ["12.2 minutes on 32 vCPUs, with 18 GiB", "12.3 minutes on 32 vCPUs, with 18 GiB"]}, {"method": "RPA+ on HSE06's orbitals", "program": "dft", "how": "HSE06's value, plus the change from HSE06 to exact exchange with random-phase correlation and a local short-range correction, evaluated once on HSE06's orbitals. That is for the whole cell of 72 sites at 500 eV, without the cores' correlation, at the one k-point (½, ½, 0).", "known_error": "It missed 5 measured barriers in oxides by 0.47 eV on average (at worst 1.16 too low). Other k-points moved its change by up to 0.05 eV in five hops in Si and Ge.", "barrier_eV": 0.45, "each_run_with_its_scf": ["14.9 minutes on 32 vCPUs, with 23 GiB", "14.9 minutes on 32 vCPUs, with 23 GiB"]}, {"method": "CCSD(T) embedded in RPA+", "program": "dft", "how": "The value in RPA+ on HSE06's orbitals, plus the change when coupled cluster with singles, doubles and perturbative triples replaces it for 90 electrons on and around 1 Ag, 1 Ti and 8 O, in the same cell and at the same k-point. It keeps about 8 to 11 virtual natural orbitals for each occupied one, with an MP2 correction for more. The rest of the crystal stays in RPA+.", "known_error": "It missed 5 measured barriers in oxides by 0.46 eV on average (at worst 1.13 too low). A larger region or more virtual orbitals moved it by up to 0.03 eV in five simple closed-shell hops.", "barrier_eV": 0.37, "each_run_with_its_scf_and_rpa": ["78.1 minutes on 60 vCPUs, with 68 GiB", "93.7 minutes on 60 vCPUs, with 66 GiB"]}], "warnings_in_those_runs": {"correlation_precision": "With these settings, the correlated method runs partly below double precision."}, "structures": {"about": "r²SCAN's places in the smaller cell, in Å, of the atoms near the change, at the minimum and then at the saddle, where like atoms are paired by nearness. The saddle needn't lie beside the minimum, so the arrows needn't show a single hop, and an atom's periodic image may be nearer to the guest than the place that is shown. A star marks CCSD(T)'s region.", "unit_cell_ang": [[4.597, 0.0, 0.0], [0.0, 4.597, 0.0], [0.0, 0.0, 2.953]], "supercell_ang": [[9.194, 0.0, 0.0], [0.0, 9.194, 0.0], [4.597, 4.597, 8.86]], "atoms": ["Ag* 0.00 0.00 0.00 → -1.57 0.34 0.00", "Ti* 2.68 0.43 0.00 → 1.09 0.35 0.00", "O* 2.09 -1.29 0.00 → 2.26 -1.04 0.00", "O* 1.85 1.18 -1.47 → 1.67 1.23 -1.53", "O* 1.85 1.18 1.47 → 1.67 1.23 1.53", "O* 3.98 1.83 0.00 → 3.79 1.72 0.00", "O* -2.48 -1.10 0.00 → -2.72 -1.37 0.00", "O* -0.67 1.99 0.00 → -0.43 2.04 0.00", "O* -0.27 -0.78 -1.92 → -0.04 -0.63 -1.47", "O* -0.26 -0.79 1.92 → -0.05 -0.63 1.47", "O 4.24 -0.43 -1.35 → 4.38 -0.55 -1.53", "O 4.24 -0.43 1.35 → 4.37 -0.55 1.53", "O -2.92 1.19 1.50 → -3.10 1.30 1.47", "O -2.92 1.19 -1.50 → -3.10 1.31 -1.47", "Ti -3.64 0.35 0.00 → -4.23 0.32 0.00", "Ti -1.52 2.68 -1.46 → -1.51 2.79 -1.48", "Ti -1.58 -2.04 1.52 → -1.64 -2.12 1.48", "Ti -1.58 -2.04 -1.51 → -1.66 -2.12 -1.48", "Ti -1.52 2.67 1.47 → -1.49 2.80 1.48", "Ti 3.06 2.85 -1.54 → 3.01 2.71 -1.54", "Ti 3.06 2.85 1.55 → 3.00 2.70 1.54", "O -0.65 -2.85 0.00 → -0.66 -2.85 0.00", "Ti 0.72 0.37 -2.90 → 0.63 0.28 -2.90", "Ti 0.73 0.36 2.90 → 0.63 0.28 2.91", "Ti 3.08 -2.15 -1.53 → 3.05 -2.03 -1.54", "Ti 3.07 -2.14 1.54 → 3.04 -2.03 1.55", "O 2.11 3.56 0.00 → 2.08 3.56 0.00"]}, "run_times": ["r²SCAN single point, in the DFT code, 2 runs (73 atoms): 10 to 11 s each on 16 vCPUs (AMD EPYC).", "HSE06 single point, in the DFT code, 2 runs (73 atoms): 41 to 43 s each on 16 vCPUs (AMD EPYC).", "RPA+ single point on r²SCAN's orbitals, in the DFT code, 2 runs (73 atoms): 734 to 740 s each on 32 vCPUs (AMD EPYC).", "RPA+ single point on HSE06's orbitals, in the DFT code, 2 runs (73 atoms): 893 to 895 s each on 32 vCPUs (AMD EPYC).", "CCSD(T) within RPA+ single point on HSE06's orbitals, in the DFT code, 2 runs (73 atoms): 4,689 to 5,621 s each on 60 vCPUs (Intel Xeon)."]}